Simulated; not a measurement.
{"formula": "Sr3B2N4", "space_group": "Pm-3m", "property": "Raman spectrum", "method": {"name": "harmonic modes at Γ, from force constants, Born charges and Raman tensors by perturbation theory in r²SCAN, with Placzek's formula for a powder's areas at 532 nm and 300 K, off resonance", "program": "The DFT code, with our own scripts for the modes, their symmetries and their areas", "known_error": "In our tests on 40 insulators, half of 110 measured Raman lines were met within 1.4%, and nine in ten within 7%; the line of largest area was the one that is measured strongest in 8 of 10 crystals (whose spectra we took from memory), and no efficiency was set against a measured one."}, "notes": ["Strongest means of largest area. Widths aren't calculated, and a narrow line may stand taller.", "Only a few kinds of bond are examined in naming a mode's motion, so it may also stretch others.", "The remaining notes are on the crystal's structure and ground state.", "The gap in r²SCAN is typically 20 to 30% too narrow, by our tests."], "caution": "Some of these results are doubtful; see the notes after them.", "values": {"lines_allowed_by_symmetry": 10, "strongest_line_cm-1": 1114, "strongest_line_percent_of_area": 34, "strongest_line_efficiency_1e-9_per_cm_per_sr": 91, "total_efficiency_1e-9_per_cm_per_sr": 270, "lines": [{"frequency_cm-1": 84, "symmetry": "T2g", "area_percent_of_strongest": 3, "kinetic_energy_and_motion": "Sr 99%"}, {"frequency_cm-1": 130, "symmetry": "T2g", "area_percent_of_strongest": 8, "kinetic_energy_and_motion": "Sr 94%"}, {"frequency_cm-1": 186, "symmetry": "Eg", "area_percent_of_strongest": 7, "kinetic_energy_and_motion": "Sr 100%"}, {"frequency_cm-1": 196, "symmetry": "A1g", "area_percent_of_strongest": 1, "kinetic_energy_and_motion": "Sr 100%"}, {"frequency_cm-1": 199, "symmetry": "T2g", "area_percent_of_strongest": 16, "kinetic_energy_and_motion": "N 95%; turns BN₂ groups"}, {"frequency_cm-1": 317, "symmetry": "T2g", "area_percent_of_strongest": 55, "kinetic_energy_and_motion": "N 98%; turns BN₂ groups"}, {"frequency_cm-1": 1056, "symmetry": "Eg", "area_percent_of_strongest": 2, "kinetic_energy_and_motion": "N 100%; stretches B–N symmetrically"}, {"frequency_cm-1": 1061, "symmetry": "A1g", "area_percent_of_strongest": 88, "kinetic_energy_and_motion": "N 100%; stretches B–N symmetrically"}, {"frequency_cm-1": 1105, "symmetry": "Eg", "area_percent_of_strongest": 13, "kinetic_energy_and_motion": "N 100%; stretches B–N symmetrically"}, {"frequency_cm-1": 1114, "symmetry": "A1g", "area_percent_of_strongest": 100, "kinetic_energy_and_motion": "N 100%; stretches B–N symmetrically"}], "optical_modes_by_where_symmetry_allows_them": {"Raman": "3A1g + 3Eg + 4T2g", "infrared": "10T1u", "neither Raman nor infrared": "A2u + Eu + 3T1g + 5T2u"}, "mean_electronic_permittivity": 3.88}, "structure": {"cell": {"a": 7.635}, "sites": [["Sr", "1a", 0, 0, 0], ["Sr", "8g", 0.263, 0.263, 0.263], ["B", "3c", 0, 0.5, 0.5], ["B", "3d", 0.5, 0, 0], ["N", "6e", 0.325, 0, 0], ["N", "6f", 0.1753, 0.5, 0.5]], "relaxed_in": "r²SCAN", "starting_structure": "a calculated one from the Materials Project"}, "ground_state": {"method": "r²SCAN", "program": "dft", "energy_above_hull_meV_per_atom": 7, "magnetic_order": "none"}, "notes_on_the_results": {"notes": ["The line at 1061 cm⁻¹ is 88% as strong as the strongest, so a small error could make them change places.", "In the vibration at 1114 cm⁻¹, with the largest move of an atom taken as 0.1 Å, the first-order changes of length include 0.00 to +0.10 Å for B–N (1.34 Å long) and −0.10 to 0.00 Å for Sr–N (2.48 to 2.88 Å long, and changing most at 2.48).", "For the three strongest lines, the sites with at least 15% of the kinetic energy are: N1 (100%) in the A1g line at 1114 cm⁻¹; N2 (100%) in the A1g line at 1061 cm⁻¹; N2 (81%) and N1 (17%) in the T2g line at 317 cm⁻¹. An element's sites are numbered in the structure's order.", "With a least direct gap of only 2.42 eV in r²SCAN, the Raman strengths are rough, and in our test a gap of 1.2 eV gave ZnO the wrong strongest line. They grow fast as a gap narrows, so any error in the gap shows in them, and a laser of 2.33 eV that is near the real gap, or above it, gives other strengths, by resonance.", "The lowest frequency is too near zero to tell whether the crystal would distort, since for such a vibration a real one under 20 cm⁻¹ can't be told from an imaginary one.", "In its harmonic spectrum, by frozen waves, a mode at Γ or on the zone's boundary is too soft, beside the calculation's noise, to be sure of its frequency or that it's real.", "The remaining notes are on the crystal's structure and ground state.", "The crystal lies 7 meV per atom above another structure of this formula, one from OQMD in space group P2_12_12_1."]}, "run_times": {"this_property": ["r²SCAN DFPT Γ-point phonons, permittivity and Born charges with their ground state (27 atoms, 32 k-points, further k-points of its own for the field's response): 62 s on 16 vCPUs (AMD EPYC).", "r²SCAN DFPT Raman tensors and χ⁽²⁾ with their ground state (27 atoms, 3×3×3 k-mesh, 4×4×4 k-mesh for the density and further k-points of its own for the field's response): 1.9 min on 16 vCPUs (Intel Xeon).", "Together these used 47 vCPU-minutes."]}}